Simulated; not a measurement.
{"property": "binding energies and charge levels of a defect pair", "host": "zinc-blende InP", "formula": "InP", "space_group": "F-43m", "defect": "P on a site of In next to Si on a site of In", "symbol": "P_In–Si_In", "method": "The defects' values and the gaps are calculated by DFT, and not measured. The main ones are the hybrid HSE06's, with r²SCAN's beside them where those were obtained. The program is the DFT code, a plane-wave PAW code, at 420 eV, with one mean-value k-point in each supercell. In every functional the cell is held at r²SCAN's lattice, and the host's sites and the distances between them are r²SCAN's. At each charge r²SCAN relaxed many starts in the small cell (sites, bonds made or broken, spins and random moves), and the best of those in the main cell. HSE06 then relaxed the best few at the charges that might be stable, with further starts where a carrier might settle on one atom. In the main cell the lowest states' energies add r²SCAN's change from that k-point to a 2×2×2 mesh. Charged cells have Kumagai and Oba's correction (Phys. Rev. B 89, 195205), by our own code, with the static permittivity. Band edges are the perfect crystal's in the same functional, a hybrid's from a coarse mesh plus r²SCAN's change to a fine one, and they aren't shifted to the measured gap. As a check of the size, r²SCAN's lowest structures were relaxed again in the large cell. There is no spin–orbit coupling, dispersion term or vibrational energy. Each run's spin is collinear and fixed. Open shells with no net spin were tried only on dangling bonds in a covalent crystal, or where some moments had turned over by themselves. Holes on separate anions were mostly tried only with parallel spins, so their net spin is undecided.", "known_error": "Against 60 measured levels of pairs, most of them in Si and none a deep one in an oxide, this method's HSE06 missed by 0.09 eV on average and by at most 0.42, so close levels or spins may be in the wrong order, and 14 of the 60 came out metastable or at or beyond a band's edge. Against 18 measured binding energies HSE06 missed by 0.21 eV on average and by at most 0.74, nearly always binding too strongly. Other functionals' values weren't checked against measurements. Levels in wide-gap oxides and nitrides are probably less sure, since they move with the share of exact exchange. The large cell moved about 95% of r²SCAN's levels and bindings by 0.09 eV or less, though it tends to move a layered host's further. Searching 61 defects again, with three times the random moves, found a lower state in HSE06 for 5 of them, by 0.2 to 0.5 eV, and at 7 of 183 stable charges.", "definitions": "The two parts are nearest neighbours of their kinds of site, and an interstitial lies beside its partner or on an atom beside it. A binding energy is the separate parts' energy less the pair's, so it's positive where they attract. At a fixed charge the parts share it in the cheapest way that their counted states allow, which may leave a hole (h⁺) or an electron (e⁻) to the crystal. At a given Fermi level each has its own stable charge, and electrons come and go at that level. A neutral defect is the lowest of its neutral state and its charged ones with their carriers given to the crystal, at the band's edge or self-trapped. Each charge has the lowest sites, shape and spin that were found for it, so a level may join states on unlike sites. Levels are thermodynamic. Stable charges, structures and unlabelled values are HSE06's. A level at or just beyond an edge is of a localised state, and may lie inside the real gap, above all where HSE06's is too narrow. Another functional's values are for the same charges, from its own valence band, and may lie outside its own gap. They're left out where no such state was obtained in it, or its lowest isn't counted. A state isn't counted if a carrier has over 30% of its weight spread on the far half of the atoms, so shallow, hydrogen-like levels are missing, and such a donor or acceptor shows as charged across the gap. Nor is one in which the host breaks down at an extreme charge, by joining its anions with more holes than the parts bring or by further atoms leaving their sites, though most that have a milder charge's shape do count, as do most pairs with v_O at +2. Such states weren't searched in full. A state's energy is its cell's less the perfect cell's, with its electrons exchanged at the valence band's top and no reservoir for its atoms. Its nearest atoms are in Å from its middle. An atom's moment is the spin in its share of the cell, which can be a neighbour's dangling bond's. A small v is a vacancy.", "notes_with_values_in_HSE06_unless_they_name_another_method": [], "band_gap_eV": {"HSE06": 1.35, "r2SCAN": 1.03}, "binding_energies": {"at_fixed_charge": [{"reaction": "P_In(+2) + Si_In(+1) → P_In–Si_In(+3)", "binding_eV": {"HSE06": -0.7, "r2SCAN": -0.67, "r2SCAN_in_the_large_cell": -0.67}}, {"reaction": "P_In(+1) + Si_In(+1) → P_In–Si_In(+2)", "binding_eV": {"HSE06": -0.02, "r2SCAN": -0.02, "r2SCAN_in_the_large_cell": -0.01}}, {"reaction": "P_In(0) + Si_In(+1) → P_In–Si_In(+1)", "binding_eV": {"HSE06": 0.57, "r2SCAN": 0.52, "r2SCAN_in_the_large_cell": 0.54}}], "by_fermi_level_in_HSE06": [{"fermi_level": "the valence band's top", "reaction": "P_In(+2) + Si_In(+1) → P_In–Si_In(+3)", "binding_eV": {"HSE06": -0.7}}, {"fermi_level": "mid-gap", "reaction": "P_In(+2) + Si_In(+1) + 2 e⁻ → P_In–Si_In(+1)", "binding_eV": {"HSE06": -0.15}}, {"fermi_level": "the conduction band's bottom", "reaction": "P_In(0) + Si_In(+1) → P_In–Si_In(+1)", "binding_eV": {"HSE06": 0.57}}], "between_neutral_defects_in_HSE06": {"binding_eV": {"HSE06": 0.57}, "with_their_carriers_in_the_crystal": ["P_In–Si_In(+1)", "Si_In(+1)"]}, "further_apart_in_r2SCAN": {"charge": 3, "about": "Some pairings beyond nearest neighbours, on the nearest pair's kinds of site, each relaxed once at its spin, with no search. A negative energy means that it's bound more strongly.", "pairings": [{"sites_apart_Å": 5.91, "energy_above_the_nearest_pair_eV": {"r2SCAN": -0.34}}]}}, "stable_charges_in_HSE06": [3, 2, 1], "charge_transition_levels": [{"transition": "(+3/+2)", "above_valence_band_eV": {"HSE06": 0.31, "r2SCAN": 0.04, "r2SCAN_in_the_large_cell": 0.04}, "below_conduction_band_in_HSE06_eV": 1.04}, {"transition": "(+2/+1)", "above_valence_band_eV": {"HSE06": 0.49, "r2SCAN": 0.3, "r2SCAN_in_the_large_cell": 0.29}, "below_conduction_band_in_HSE06_eV": 0.86}], "parts_alone": {"P_In": {"stable_charges_in_HSE06": [2, 1, 0], "charge_transition_levels": [{"transition": "(+2/+1)", "above_valence_band_eV": {"HSE06": 0.99, "r2SCAN": 0.7, "r2SCAN_in_the_large_cell": 0.7}, "below_conduction_band_in_HSE06_eV": 0.36}, {"transition": "(+1/0)", "above_valence_band_eV": {"HSE06": 1.08, "r2SCAN": 0.84, "r2SCAN_in_the_large_cell": 0.84}, "below_conduction_band_in_HSE06_eV": 0.27}]}, "Si_In": {"stable_charges_in_HSE06": [1], "charge_transition_levels": []}}, "states": [{"method": "HSE06, with r²SCAN's change to the finer mesh in its energy", "charge": 3, "stable_for_fermi_levels_eV": [0.0, 0.31], "net_spin_μB": 0, "structure": "One P lies on a 4-fold site of In, with 4 P at 2.24 to 2.34 Å. One Si lies on a 4-fold site of In, with 4 P at 2.29 to 2.43 Å. Those two atoms are 4.04 Å apart.", "energy_eV": {"HSE06": 9812.258}, "of_which_Kumagai_Oba_correction_eV": 0.597, "nearest_atoms": ["P 0.02 1.43 1.43", "Si -0.02 -1.43 -1.43", "P -1.25 2.78 0.17", "P -1.25 0.17 2.78", "P 1.35 2.72 2.72", "P -1.29 -0.13 -2.82", "P -1.29 -2.82 -0.13", "P 1.39 -2.73 -2.73", "P 1.28 0.03 0.03"]}, {"method": "HSE06, with r²SCAN's change to the finer mesh in its energy", "charge": 2, "stable_for_fermi_levels_eV": [0.31, 0.49], "net_spin_μB": 1, "structure": "One Si lies on a 4-fold site of In, with 4 P at 2.28 to 2.31 Å. One P lies on a 4-fold site of In, with 4 P at 2.25 to 2.80 Å. Those two atoms are 4.34 Å apart. Its largest moments, in μB, are 0.38 on P and 0.21 on P.", "energy_eV": {"HSE06": 9812.57}, "of_which_Kumagai_Oba_correction_eV": 0.229, "nearest_atoms": ["Si -1.54 -1.53 0.04", "P 1.54 1.53 -0.04", "P 2.83 0.22 -1.34", "P 0.22 2.82 -1.34", "P 2.84 2.84 1.25", "P -0.20 -0.19 1.32", "P -2.87 -2.87 1.36", "P -2.84 -0.18 -1.30", "P -0.18 -2.84 -1.30"]}, {"method": "HSE06, with r²SCAN's change to the finer mesh in its energy", "charge": 1, "stable_for_fermi_levels_eV": [0.49, 1.35], "net_spin_μB": 0, "structure": "One Si lies on a 4-fold site of In, with 4 P at 2.21 to 2.33 Å. One P lies on a 4-fold site of In, with 3 P at 2.25 to 2.27 Å. Those two atoms are 4.57 Å apart.", "energy_eV": {"HSE06": 9813.061}, "of_which_Kumagai_Oba_correction_eV": 0.028, "nearest_atoms": ["Si -1.62 -1.61 0.04", "P 1.62 1.61 -0.04", "P -0.29 -0.28 1.19", "P 2.96 2.96 1.16", "P 2.85 0.27 -1.41", "P 0.27 2.85 -1.40", "P -2.97 -2.97 1.29", "P -2.86 -0.22 -1.35", "P -0.23 -2.86 -1.35"], "next_state_found": {"method": "HSE06, with r²SCAN's change to the finer mesh in its energy", "higher_by_eV": {"HSE06": 0.19}, "net_spin_μB": 0, "structure": "One P lies between the sites, with 3 P at 2.25 Å. One Si lies on a 4-fold site of In, with 4 P at 2.25 to 2.33 Å. A 4-fold site of In is empty, 1.33 Å from the P and 4.20 Å from the Si. Those two atoms are 5.36 Å apart."}}, {"method": "HSE06, with r²SCAN's change to the finer mesh in its energy", "charge": 0, "stable_for_fermi_levels_eV": null, "net_spin_μB": 1, "structure": "One P lies 0.51 Å from a 4-fold site of In, with 4 P at 2.22 to 2.84 Å. One Si lies on a 4-fold site of In, with 4 P at 2.21 to 2.33 Å. Those two atoms are 4.61 Å apart. Its largest moments, in μB, are 0.43 on P and 0.18 on P.", "energy_eV": {"HSE06": 9814.779}, "of_which_Kumagai_Oba_correction_eV": 0}, {"method": "HSE06, with r²SCAN's change to the finer mesh in its energy", "charge": -1, "stable_for_fermi_levels_eV": null, "net_spin_μB": 0, "structure": "One P lies 0.98 Å from a 4-fold site of In, with 3 P at 2.21 to 2.75 Å. One Si lies on a 4-fold site of In, with 4 P at 2.21 to 2.33 Å. Those two atoms are 4.64 Å apart.", "energy_eV": {"HSE06": 9816.455}, "of_which_Kumagai_Oba_correction_eV": 0.146}], "search": {"charges_tried": [-1, 0, 1, 2, 3, 4, 5], "r2SCAN_relaxations_in_the_small_cell": 346, "r2SCAN_relaxations_in_the_main_cell": 34, "HSE06_relaxations": 17}, "host_crystal": {"lattice": "relaxed in r²SCAN", "primitive_cell_Å": ["2.9536 -2.9536 0.0000", "-2.9536 0.0000 -2.9536", "2.9536 2.9536 0.0000"], "atoms_Å": ["In 0.0000 0.0000 0.0000", "P 1.4768 -1.4768 -1.4768"], "static_permittivity_in_r2SCAN_xx_yy_zz": [12.7, 12.7, 12.7], "supercells": {"small": {"atoms": 64, "nearest_image_Å": 11.8}, "main": {"atoms": 216, "nearest_image_Å": 17.7, "matrix": [[-3, -6, -3], [-3, 0, 3], [-3, 0, -3]], "k_point": [0.23, -0.23, -0.25]}, "large": {"atoms": 512, "nearest_image_Å": 23.6}}}, "run_times": ["search of many r²SCAN relaxations, four at a time, in the small cell, 11 runs (64 atoms): 1,040 to 2,417 s each on 16 vCPUs (AMD EPYC, Intel Xeon).", "r²SCAN relaxation, in the main cell, 36 runs: 4 to 13 s each on one H100.", "HSE06 band edges, in the primitive cell (2 atoms): 10 s on 32 vCPUs (AMD EPYC).", "r²SCAN band edges, in the primitive cell, 2 runs (2 atoms): 5 to 24 s each on 32 vCPUs (AMD EPYC).", "HSE06 relaxation, in the main cell, 18 runs: 12 to 41 s each on one H100.", "r²SCAN single point, in the main cell on 2×2×2 k-points, 21 runs: 8 to 15 s each on one H100.", "r²SCAN single point, in the main cell, 9 runs: 4 to 6 s each on one H100.", "r²SCAN relaxation, in the large cell, 4 runs: 12 to 41 s each on one H100."]}